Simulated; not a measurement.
{"formula": "Mg8Ag6Zn", "space_group": "R-3", "property": "relaxed structure and formation energy", "method": {"name": "r²SCAN", "program": "dft", "known_error": "On alloys and other crystals with few anions or none in our tests, it missed measured formation enthalpies by 0.05 eV per atom and volumes by 1.5% on average. Its competing phases and elements may have used any of our builds. Put on one zero, their energies agreed within 0.13 meV per atom in nine of ten, but about one magnetic run in fifty ended in another state."}, "notes": ["A learned potential took the relaxation's first steps, and DFT finished it. No distortion of lower symmetry was looked for, except any that an order of spins or orbitals brings, so the crystal may be unstable against one.", "The hull is built from a list of measured and predicted phases of these elements, in the same method. Most of those were relaxed by a learned potential and then loosely by DFT, which in a few left the potential's cell as it was.", "In our tests the cohesive energies of 22 transition metals missed by 0.4 eV per atom on average, and a compound carries its elements' errors in proportion.", "The states at the Fermi level are averaged over about 0.1 eV.", "A label such as Mg1 counts that element's sites, in the structure's order.", "The formation energy is relative to hcp Mg, fcc Ag and hcp Zn.", "Our list of phases has no other structure of this formula, so none was compared."], "structure": {"cell": {"a": 7.878, "c": 17.033}, "sites": [["Mg", "6c", 0, 0, 0.3344], ["Mg", "18f", 0.0016, 0.3393, 0.8828], ["Ag", "18f", 0.0001, 0.6757, 0.951], ["Zn", "3a", 0, 0, 0]], "relaxed_in": "r²SCAN", "before_relaxation": {"source": "a calculated one from the Alexandria database", "space_group": "R-3", "cell": {"a": 7.967, "c": 17.07}, "sites": [["Mg", "6c", 0, 0, 0.3347], ["Mg", "18f", 0.0005, 0.3361, 0.8828], ["Ag", "18f", 0.0003, 0.6737, 0.9504], ["Zn", "3a", 0, 0, 0]]}}, "values": {"formation_energy_eV_per_atom": -0.095, "energy_above_hull_meV_per_atom": 97, "cohesive_energy_eV_per_atom": 2.25, "band_gap_eV": 0.0, "states_at_fermi_level_per_eV_per_atom": 0.43, "unenhanced_sommerfeld_coefficient_mJ_per_K2_per_mol_of_atoms": 1.02, "density_g_per_cm3": 4.94, "volume_Å3_per_atom": 20.34, "magnetic_order": "none", "dimensions_of_bonding": 3, "is_polar": false, "nearest_neighbours_Å": {"Ag–Zn": 2.69, "Mg–Ag": 2.79}, "neighbours": {"Mg1": "6 Ag at 2.79 Å and 6 Mg (3 at 3.28 and 3 at 3.29 Å)", "Mg2": "5 Ag at 2.83 to 2.90 Å, 5 Mg at 3.11 to 3.29 Å and 1 Zn at 3.33 Å", "Ag": "1 Zn at 2.69 Å, 7 Mg at 2.79 to 2.90 Å and 3 Ag (2 at 3.05 and 1 at 3.23 Å)", "Zn": "6 Ag at 2.69 Å and 6 Mg at 3.33 Å"}, "lowest_mixture_of_other_formulas": [{"formula": "MgAg", "space_group": "Pm-3m", "share_of_atoms": 0.6, "formation_energy_eV_per_atom": -0.211, "structure_is_from": "the Materials Project"}, {"formula": "Mg2Ag", "space_group": "Fd-3m", "share_of_atoms": 0.3, "formation_energy_eV_per_atom": -0.16, "structure_is_from": "Alexandria"}, {"formula": "MgZn2", "space_group": "P6_3/mmc", "share_of_atoms": 0.1, "formation_energy_eV_per_atom": -0.165, "structure_is_from": "the Materials Project"}], "energy_above_that_mixture_meV_per_atom": 97}, "notes_on_the_results": {"notes": ["No lower state came from starting with parallel spins."]}, "run_times": {"relaxation_and_ground_state": ["The learned potential PET-MAD, first guess at the structure, which DFT may not use (15 atoms): 11 s on 4 vCPUs (AMD EPYC).", "r²SCAN single point, 2 runs (15 atoms): 18 s (5×5×5 k-mesh, light settings) and 25 s (50 k-points, spin-polarised) on 4 vCPUs (Intel Xeon).", "r²SCAN single point, 3 runs (15 atoms): from 13 s (324 k-points) to 22 s (5×5×5 k-mesh, spin-polarised, light settings) on 16 vCPUs (Intel Xeon), summing to 48 s.", "r²SCAN relaxation, 2 runs (15 atoms, 5 steps): 15 s (5×5×5 k-mesh) and 24 s (324 k-points) on 16 vCPUs (Intel Xeon).", "r²SCAN single point with band energies (15 atoms, 162 k-points, bands at 145 k-points): 27 s on 16 vCPUs (Intel Xeon).", "Together these used 34 vCPU-minutes."]}}